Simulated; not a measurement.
{"formula": "Ni2SnGe", "space_group": "P-6m2", "property": "Bader charges", "method": {"name": "r²SCAN, with Bader's analysis of the density", "program": "our DFT code", "known_error": "In our tests on over 100 crystals, our DFT code's and VASP's mean charges of an element differed by 0.01 e in the median, and by about 0.3 e at most, in perchlorates, where our DFT code's match a calculation with all the electrons."}, "notes": ["A Bader charge is not an oxidation state: in a salt it's usually smaller, and in an alloy it also counts how the atoms share the space.", "Our own script averages the atoms' charges, and gives any maximum of the density on a bond between two like atoms of a non-metal or metalloid to those atoms.", "Electrons between the atoms, as in an electride, count as an atom's unless the density has a maximum there.", "The values leave out spin–orbit coupling."], "structure": {"cell": {"a": 3.777, "c": 4.99}, "sites": [["Ni", "2g", 0, 0, 0.263], ["Sn", "1c", "1/3", "2/3", 0], ["Ge", "1f", "2/3", "1/3", 0.5]], "relaxed_in": "r²SCAN", "starting_structure": "a calculated one from the Alexandria database"}, "values": {"mean_charges_e": {"Ni": -0.32, "Sn": 0.53, "Ge": 0.11}, "mean_basin_volumes_Å3": {"Ni": 13.1, "Sn": 18.6, "Ge": 16.8}}, "ground_state": {"method": "r²SCAN", "program": "our DFT code", "energy_above_hull_meV_per_atom": 49, "magnetic_order": "none"}, "notes_on_the_results": {"notes": ["The remaining notes are on the crystal's structure and ground state.", "Another structure of this formula, one from Alexandria in space group P2_1/c, lies 19 meV per atom below the crystal."]}, "run_times": {"this_property": ["Our DFT code, r²SCAN single point with Bader charges (4 atoms, 3,900 k-points): 48 s on 4 vCPUs (Intel Xeon)."]}}